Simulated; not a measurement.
{"formula": "RhPdZnGa", "space_group": "P4mm", "property": "electric field gradients and quadrupole couplings", "method": {"name": "r²SCAN", "program": "our DFT code", "known_error": "In our tests on 74 crystals, 83 quadrupole couplings of various elements lay typically 10% from the measured ones, and within 25% four times in five, though small ones can be far off."}, "notes": ["The gradients are for atoms at rest. Vzz is the tensor's principal value of largest size. A coupling is the size of eQVzz/h, for the isotope's tabulated quadrupole moment Q (Stone, IAEA, INDC(NDS)-0833, 2021).", "The gradient at Pd is what is left of large parts that cancel. In our repeats of gradients over 0.3 × 10²¹ V/m² that passed our other checks, our DFT code's and VASP's sizes differed by over a quarter at 3 of 36 sites of Pd and 12 of 55 of Pt."], "caution": "Some of these results are doubtful; see the notes after them.", "structure": {"cell": {"a": 3.043, "c": 5.938}, "sites": [["Rh", "1a", 0, 0, 0], ["Pd", "1a", 0, 0, 0.4902], ["Zn", "1b", 0.5, 0.5, 0.748], ["Ga", "1b", 0.5, 0.5, 0.2334]], "relaxed_in": "r²SCAN", "starting_structure": "a calculated one from the Alexandria database"}, "values": {"sites": {"Rh": {"Vzz_1e21_V_per_m2": null}, "Pd": {"Vzz_1e21_V_per_m2": -2.76, "asymmetry": 0.0, "isotope": "105Pd", "quadrupole_coupling_size_MHz": 44.1, "highest_NQR_line_MHz": 13.2}, "Zn": {"Vzz_1e21_V_per_m2": 1.0, "asymmetry": 0.0, "isotope": "67Zn", "quadrupole_coupling_size_MHz": 2.95, "highest_NQR_line_MHz": 0.884}, "Ga": {"Vzz_1e21_V_per_m2": 0.11, "asymmetry": 0.0, "Vzz_axis": "along c", "isotope": "69Ga", "quadrupole_coupling_size_MHz": 0.456, "highest_NQR_line_MHz": 0.228}}}, "ground_state": {"method": "r²SCAN", "program": "our DFT code", "energy_above_hull_meV_per_atom": 37, "magnetic_order": "none"}, "notes_on_the_results": {"notes": ["In 10²¹ V/m², Vzz comes out as −0.02 (asymmetry 0.00) at Rh. That isn't given as a value, since it changes much with the k-points.", "At Ga, a coarser mesh of k-points changes the gradient by 13%.", "By Löwdin's projections, Ga's p orbital along the axis of Vzz holds 0.87 electrons, and the two across it 0.76 each on average. These counts move charge from anions to cations, so they compare only between sites with like neighbours, and to about 0.03 electron. In our tests an imbalance of under 0.2 electron followed the gradient poorly.", "At Pd and Zn, a coarser mesh of k-points may change the gradient by up to a quarter, or by 0.04 × 10²¹ V/m² where it is small."]}, "run_times": {"this_property": ["Our DFT code, r²SCAN single point with electric field gradients (4 atoms, 17,576 k-points): 28 s on 16 vCPUs (AMD EPYC).", "Our DFT code, r²SCAN single point with electric field gradients (4 atoms, 7,056 k-points): 39 s on 4 vCPUs (AMD EPYC).", "Our DFT code, r²SCAN single point (4 atoms, 3,872 k-points): 38 s on 4 vCPUs (AMD EPYC).", "Together these used 13 vCPU-minutes."]}}